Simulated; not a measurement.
{"formula": "CsDyCdSe3", "space_group": "Cmcm", "property": "the gap and the moments in a hybrid functional", "method": {"name": "a hybrid functional, starting from the crystal as relaxed in r²SCAN+rVV10", "program": "dft", "settings": {"hybrid": "B3LYP"}, "run_in": "B3LYP", "as_run": ["The DFT code calculated the crystal as relaxed in r²SCAN+rVV10, with no atom moved, in B3LYP, which has 20% exact exchange at every range, with parameters fitted to molecules."], "in_general": "Bands and any moments are made self-consistent in the hybrid from the ground state's magnetic order, with atoms held and without spin–orbit coupling. The less a crystal screens, the more exact exchange it needs. In our tests against 125 nonmagnetic solids' measured gaps, HSE06 was mostly nearer where PBE0 gave under 5 eV, which averaged 0.5 too wide. PBE0 was nearer above. Beyond 6.5 eV both fell short. The DFT code gives the levels and the moments, and our own scripts find the band edges among them.", "caveats": ["The 4f electrons of Dy are held in the core, so these bands lack their levels, some of which may really lie inside a gap.", "Our PAW files hold the 4f electrons of Dy in the core, as those of a trivalent ion, so its 4f moments and levels are left out unless a method treats that shell by name."]}, "notes": ["The DFT code calculated the crystal as relaxed in r²SCAN+rVV10, with no atom moved, in B3LYP, which has 20% exact exchange at every range, with parameters fitted to molecules.", "The 4f electrons of Dy are held in the core, so these bands lack their levels, some of which may really lie inside a gap."], "structure": {"cell": {"a": 4.239, "b": 15.825, "c": 11.058}, "sites": [["Cs", "4c", 0, 0.257, 0.25], ["Dy", "4a", 0, 0, 0], ["Cd", "4c", 0, 0.543, 0.25], ["Se", "4c", 0, 0.9407, 0.25], ["Se", "8f", 0, 0.3792, 0.5439]], "relaxed_in": "r²SCAN+rVV10", "starting_structure": "a measured one from the Crystallography Open Database"}, "values": {"band_gap_by_B3LYP_in_eV": 3.45}, "notes_on_the_results": {"notes": ["Band gap (B3LYP): 3.45 eV, direct, at Γ. r²SCAN+rVV10's own gap is 2.63 eV, from Γ to the zone-boundary point k = (0, 1, 0), and its least direct gap is 2.66 eV. Here k is in the reciprocal axes of the conventional cell."]}, "run_times": {"this_calculation": ["B3LYP single point with band energies (12 atoms, 24 k-points, bands at 3 k-points): 2.0 min on 16 vCPUs (AMD EPYC)."]}}